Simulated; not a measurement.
{"formula": "GdAgSe2", "space_group": "I4_1md", "property": "effective masses", "method": {"name": "r²SCAN+rVV10 without spin–orbit coupling or phonons, as the bare bands' conductivity masses, averaged over each edge's carriers at 300 K", "program": "The DFT code and BoltzTraP2 26.3.1", "known_error": "We have no test on magnets, whose masses depend strongly on the functional."}, "notes": ["A carrier's mass is the harmonic mean over directions.", "The distance to the next band is the least at one k-point, among the states within 0.1 eV of the edge.", "Spin–orbit coupling on its heavy atoms can change the masses markedly.", "The moments are held in their order, which a real crystal may have lost at 300 K. Another order, even of nearly the same energy, can halve or double a heavy mass.", "The remaining notes are on the crystal's structure and ground state.", "r²SCAN+rVV10 can choose the wrong magnetic order, or give one to a crystal that really has none."], "caution": "The crystal's structure or ground state is in some doubt; see the notes after the results.", "structure": {"cell": {"a": 5.7, "c": 12.107}, "sites": [["Ag", "4a", 0, 0, 0], ["Gd", "4a", 0, 0, 0.4749], ["Se", "4a", 0, 0, 0.2359], ["Se", "4a", 0, 0, 0.712]], "relaxed_in": "r²SCAN+rVV10", "starting_structure": "a calculated one from the Materials Project"}, "values": {"electron_mass_mₑ": 0.72, "electron_masses_by_direction_mₑ": {"in the ab plane": 0.85, "along c": 0.55}, "electron_density_of_states_mass_mₑ": 0.61, "effective_density_of_conduction_states_at_300_K_per_cm3": 1.2e+19, "distance_to_the_next_conduction_band_of_its_spin_eV": 0.02, "hole_mass_mₑ": 0.45, "hole_masses_by_direction_mₑ": {"in the ab plane": 0.31, "along c": 6.6}, "hole_density_of_states_mass_mₑ": 1.6, "effective_density_of_valence_states_at_300_K_per_cm3": 5.2e+19, "distance_to_the_next_valence_band_of_its_spin_eV": 0.0}, "ground_state": {"method": "r²SCAN+rVV10", "program": "dft", "energy_above_hull_meV_per_atom": 38, "magnetic_order": "antiferromagnetic"}, "notes_on_the_results": {"notes": ["The magnetic cell is twice as large as the crystal's primitive cell. That folds the bands, so the next band can be the same one, brought from another wavevector.", "The remaining notes are on the crystal's structure and ground state.", "The crystal lies 38 meV per atom above another structure of this formula, one from Alexandria in space group P-42_1m.", "At its size, the gap in r²SCAN+rVV10 is typically 20 to 40% too narrow, by our tests, and can be under half the real one."]}, "run_times": {"this_property": ["r²SCAN+rVV10 single point with band energies, 6 runs (16 atoms, 128 k-points, spin-polarised): from 57 s (bands at 46 k-points) to 3.1 min (bands at 320 k-points) on 16 vCPUs (AMD EPYC), summing to 15 min.", "BoltzTraP2, band interpolation and Boltzmann transport (16 atoms, 26 bands, 758 irreducible k-points): 32 s on 4 vCPUs (Intel Xeon).", "Together these used 3.9 vCPU-hours."]}}